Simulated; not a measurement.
{"formula": "K2ZrSnSe4", "space_group": "P2/m", "property": "relaxed structure and formation energy", "method": {"name": "r²SCAN+rVV10", "program": "dft"}, "notes": ["A learned potential took the relaxation's first steps, and DFT finished it. No distortion of lower symmetry was looked for, except any that an order of spins or orbitals brings, so the crystal may be unstable against one.", "The values with spin–orbit coupling rest on a further run, with no atom moved. All the others leave it out.", "The hull is built from a list of measured and predicted phases of these elements, in the same method. Most of those were relaxed by a learned potential and then loosely by DFT, which in a few left the potential's cell as it was.", "In our tests the cohesive energies of 22 transition metals missed by 0.4 eV per atom on average, and a compound carries its elements' errors in proportion.", "A label such as K1 counts that element's sites, in the structure's order.", "Our list of phases has no other structure of this formula, so none was compared."], "caution": "Some of these results are doubtful; see the notes after them.", "structure": {"cell": {"a": 7.337, "b": 4.08, "c": 7.756, "beta": 106.75}, "sites": [["K", "1a", 0, 0, 0], ["K", "1e", 0.5, 0.5, 0], ["Zr", "1f", 0, 0.5, 0.5], ["Sn", "1g", 0.5, 0, 0.5], ["Se", "2m", 0.2154, 0, 0.6993], ["Se", "2n", 0.2396, 0.5, 0.2952]], "relaxed_in": "r²SCAN+rVV10", "before_relaxation": {"source": "a calculated one from the Alexandria database", "space_group": "P2/m", "cell": {"a": 7.414, "b": 4.122, "c": 7.89, "beta": 106.69}, "sites": [["K", "1a", 0, 0, 0], ["K", "1e", 0.5, 0.5, 0], ["Zr", "1f", 0, 0.5, 0.5], ["Sn", "1g", 0.5, 0, 0.5], ["Se", "2m", 0.2143, 0, 0.6972], ["Se", "2n", 0.2393, 0.5, 0.2973]]}}, "values": {"formation_energy_eV_per_atom": -1.311, "energy_above_hull_meV_per_atom": 1, "cohesive_energy_eV_per_atom": 4.07, "band_gap_eV": 0.0, "states_at_fermi_level_per_eV_per_atom": 0.03, "unenhanced_sommerfeld_coefficient_mJ_per_K2_per_mol_of_atoms": 0.08, "density_g_per_cm3": 4.51, "volume_Å3_per_atom": 27.8, "magnetic_order": "none", "formation_energy_with_spin_orbit_eV_per_atom": -1.308, "band_gap_with_spin_orbit_eV": 0.0, "states_at_fermi_level_with_spin_orbit_per_eV_per_atom": 0.04, "dimensions_of_bonding": 3, "is_polar": false, "nearest_neighbours_Å": {"Zr–Se": 2.69, "Sn–Se": 2.93, "K–Se": 3.17}, "neighbours": {"K1": "6 Se (2 at 3.17 and 4 at 3.19 Å) [KSe₆ octahedron, angles 76 to 104°]", "K2": "6 Se (4 at 3.34 and 2 at 3.38 Å) [KSe₆ octahedron, angles 75 to 105°]", "Zr": "6 Se (2 at 2.69 and 4 at 2.76 Å) [ZrSe₆ octahedron, angles 85 to 95°]", "Sn": "6 Se at 2.93 Å [SnSe₆ octahedron, angles 80 to 100°]", "Se1": "2 Zr at 2.76 Å, 1 Sn at 2.93 Å and 3 K (1 at 3.17 and 2 at 3.34 Å)", "Se2": "1 Zr at 2.69 Å, 2 Sn at 2.93 Å and 3 K (2 at 3.19 and 1 at 3.38 Å)"}, "lowest_mixture_of_other_formulas": [{"formula": "K2ZrSe3", "space_group": "C2/m", "share_of_atoms": 0.75, "formation_energy_eV_per_atom": -1.59, "structure_is_by_analogy": true}, {"formula": "SnSe", "space_group": "Pnma", "share_of_atoms": 0.25, "formation_energy_eV_per_atom": -0.478, "structure_is_from": "the Materials Project"}], "energy_above_that_mixture_meV_per_atom": 1}, "notes_on_the_results": {"notes": ["The states at the Fermi level are averaged over about 0.1 eV. Its bands overlap so little that this average may be what gives it most of them, so they and the Sommerfeld coefficient are only rough.", "Through its 6 Se, Zr shares edges with 2 Zr and 4 Sn. Through its 6 Se, Sn shares edges with 4 Zr and 2 Sn. That count leaves out K.", "The formation energy is relative to bcc K, ω-Zr (lower in r²SCAN+rVV10 than its usual form), grey Sn and trigonal Se.", "The relaxed crystal is itself among the listed phases, one from Alexandria.", "No lower state came from starting with parallel spins.", "Any gap is under 0.05 eV, as the valence and conduction bands touch or nearly do.", "With spin–orbit coupling it has no gap, as the valence and conduction bands overlap by at least 0.04 eV. Without it there is none, as they overlap by at least 0.02 eV. The two overlaps come from different k-points, so a change in them needn't all be the coupling's.", "Its bands, in r²SCAN+rVV10, touch or overlap only slightly, and that functional can close a real gap."], "on_the_method": {"known_error": "On compounds with a large volume per atom in our tests, it missed measured formation enthalpies by 0.06 eV per atom and volumes by 1.7% on average. Its competing phases and elements may have used any of our builds. Put on one zero, their energies agreed within 0.13 meV per atom in nine of ten, but about one magnetic run in fifty ended in another state."}}, "run_times": {"relaxation_and_ground_state": ["The learned potential PET-MAD, first guess at the structure, which DFT may not use (8 atoms): 10 s on 4 vCPUs (AMD EPYC).", "r²SCAN+rVV10 single point, 3 runs (8 atoms): from 11 s (144 k-points, light settings) to 31 s (48 k-points, spin-polarised) on 4 vCPUs, summing to 60 s.", "r²SCAN+rVV10 single point, 3 runs (8 atoms): from 5 s (144 k-points, spin-polarised, light settings) to 9 s (384 k-points) on 16 vCPUs, summing to 20 s.", "r²SCAN+rVV10 relaxation (8 atoms, 80 k-points, 5 steps): 7 s on 16 vCPUs (AMD EPYC).", "r²SCAN+rVV10 single point with band energies, 2 runs (8 atoms, 200 k-points): 8 s (bands at 296 k-points) and 10 s (bands at 31 k-points) on 16 vCPUs (AMD EPYC).", "r²SCAN+rVV10 single point with density of states (8 atoms, 80 k-points, 640-point k-mesh for the density of states): 22 s on 16 vCPUs (Intel Xeon).", "r²SCAN+rVV10+SOC single point with density of states (8 atoms, 80 k-points, 640-point k-mesh for the density of states): 2.3 min on 16 vCPUs (Intel Xeon).", "r²SCAN+rVV10+SOC single point with band energies (8 atoms, 80 k-points, bands at 13 k-points): 14 s on 16 vCPUs (AMD EPYC).", "Together these used 63 vCPU-minutes."]}}